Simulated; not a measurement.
{"material": "amorphous SiO₂/largely crystalline HfO₂ with an oxide layer of 75% Ag and 25% Sr", "family": "dipole layers between amorphous silica and largely crystalline hafnia", "design": {"dopant": "Ag", "codopant": "Sr", "share": 25}, "added_cations_1e14_per_cm2": {"Ag": 5.44, "Sr": 1.81}, "method": "Learned potentials made this structure. NEP89 quenched the two films, and PET-MAD relaxed them, and then, with every mass set to 25 u, melted the middle of the stack at 5000 K, held it at 3200 K for 4.5 ps, cooled it to 1400 K in 9 ps and then to 100 K, and relaxed it. r²SCAN at 500 eV (PAW, Γ point, dipole correction) then relaxed it for up to 12 steps, towards 0.12 eV/Å. Atoms tagged 0 stayed where the potentials put them, and those tagged 2 moved as one body. The undoped stacks' and crystalline oxides' values were calculated beforehand in the DFT code, with the same PAW files. A threshold shift is the vacuum step of a blank, which is the same stack with a layer of HfO₂, less this stack's.", "check_against_measurements": "This method missed its check: for six elements, differences between mean shifts were 0.32 V off, where 0.25 was allowed and predicting no change gives 0.44. That supports a large change's direction, and not its size. The other quantities are unchecked. No measured shift was compared for Ag. Measured with Sr alone, in other stacks: the most negative of five caps of unknown dose (Kirsch et al., Applied Physics Letters, 2008), whose shifts were 0.25 to 0.6 V in size (Sivasubramani et al., VLSI Symposium 2007).", "limits": "There is no silicon channel, gate metal or fixed charge, and the layer was put at the interface by hand. The potentials have no explicit long-range electrostatics. PET-MAD's energies favour large dipoles more than r²SCAN's do, so it probably exaggerates differences between layers. The slab's free faces can set its gap. The melt's height is fixed by an assumed volume for each oxide, which the added thickness mostly repeats.", "note": "This is one small glass. Its step scatters from glass to glass by 0.6 to 1.2 V, depending on the layer, so only the mean of many is a prediction. A state's shares are as the DFT code divides it among the atoms, and another division would give other shares.", "zero_of_the_shifts": "The blank only adds HfO₂ to HfO₂, which should shift nothing, yet its vacuum step lies 0.26 ± 0.05 V from that of the stack with no layer, for an unknown cause. So the zero of these shifts is unsure by about that much, and those from the blank were mostly more negative than the measured ones.", "threshold_shift_of_all_cells_V": {"mean": -1.051, "standard_error": 0.075, "cells": 123, "mean_from_the_stack_with_no_layer": -0.787}, "r2SCAN": {"vacuum_step_hafnia_less_silica_eV": 0.759, "slab_gap_eV": 2.337, "highest_filled_state_shares": {"O": 0.45, "Si": 0.0, "Hf": 0.03, "Ag": 0.51, "Sr": 0.0}, "lowest_empty_state_shares": {"O": 0.54, "Si": 0.11, "Hf": 0.01, "Ag": 0.33, "Sr": 0.01}, "threshold_shift_V": -2.26, "largest_force_left_eV_per_angstrom": 0.102, "dopants": {"Ag": {"effective_coordination_number": 2.66, "oxygen_bond_angstrom": 2.193, "share_of_its_oxygens_on_Si": 0.67, "share_of_its_oxygens_on_Hf": 0.33}, "Sr": {"effective_coordination_number": 4.77, "oxygen_bond_angstrom": 2.512, "share_of_its_oxygens_on_Si": 0.2, "share_of_its_oxygens_on_Hf": 0.9}}, "Si_O_Si_bridges": 45, "oxygens_on_one_Si": 6, "O_O_bonds": 0}, "structure_from_the_learned_potentials": {"cell_angstrom": [10.5, 10.5, 29.0], "elements": "O Si O O O O Si O O O Si O O O Si O O Si O Si O Si O O O Si O Si Si O Si Si O O O O Si O O O O O Si O O O O O Si Si Si Si O O O O O O O O Si O O Si Si Si O O Si O Si O O Hf O Hf Hf Hf Hf O Hf O Hf Hf O O Hf O Hf O Hf O Hf O O Hf O O O Hf O Hf O O O O O O O O O O Hf O O O O O O O O O O O Hf Hf Hf O Hf O O Hf O O O O Hf O Hf O Hf O O O O O Ag Ag Ag Sr O O Ag Ag Ag Sr O", "tags": "0101000010011010010001010111010000100011110111101101010110111110100100111122112212211212121122221111122122211221212221111222122111121211122221211111111111111", "positions_angstrom": [[2.121, 7.28, 5.381], [7.32, 8.465, 9.778], [10.264, 1.556, 8.116], [4.374, 0.001, 12.393], [2.691, 8.242, 7.871], [8.355, 8.876, 6.936], [4.831, 10.38, 6.265], [0.05, 10.174, 6.155], [6.728, 1.208, 11.666], [6.27, 8.581, 8.504], [0.687, 0.964, 6.892], [10.465, 8.482, 11.941], [1.484, 2.663, 10.033], [10.127, 7.461, 5.752], [1.388, 7.974, 11.474], [0.096, 8.623, 8.168], [5.405, 4.219, 6.531], [5.348, 5.037, 10.333], [1.073, 3.748, 7.721], [0.381, 2.865, 8.875], [3.674, 9.359, 5.686], [9.28, 2.861, 11.3], [3.021, 3.514, 5.858], [8.445, 7.437, 9.5], [0.8, 4.905, 5.397], [4.775, 6.518, 14.524], [5.08, 5.707, 15.867], [6.398, 2.778, 12.019], [0.868, 6.426, 5.965], [5.484, 3.466, 10.789], [1.425, 3.586, 6.146], [3.498, 0.993, 8.488], [4.831, 1.484, 5.791], [4.603, 10.494, 7.857], [7.853, 9.97, 10.029], [6.742, 6.724, 6.774], [9.913, 8.779, 6.706], [4.023, 2.496, 8.09], [3.42, 0.722, 10.04], [2.44, 4.066, 12.085], [8.315, 9.778, 12.681], [7.929, 3.457, 11.899], [6.857, 8.356, 7.018], [4.024, 5.758, 10.983], [2.002, 6.783, 12.38], [9.595, 3.463, 9.756], [6.627, 5.664, 11.092], [1.055, 6.288, 7.584], [3.044, 5.542, 12.28], [6.792, 6.933, 12.089], [1.317, 7.613, 8.474], [9.207, 8.388, 12.984], [0.813, 2.128, 5.743], [9.278, 1.26, 11.183], [2.126, 0.716, 7.635], [2.321, 9.288, 11.313], [2.081, 1.385, 12.195], [6.137, 9.443, 6.022], [5.826, 2.886, 13.498], [1.408, 7.256, 10.013], [3.075, 0.235, 11.557], [0.069, 3.199, 12.229], [5.984, 6.764, 13.45], [5.452, 5.758, 7.144], [8.014, 0.258, 11.408], [3.242, 7.932, 6.353], [4.287, 6.706, 6.538], [6.324, 8.17, 11.098], [4.372, 2.923, 6.546], [5.309, 5.519, 8.751], [1.559, 2.811, 11.659], [8.337, 7.114, 12.457], [4.439, 4.736, 19.917], [7.892, 5.933, 18.288], [2.628, 3.473, 21.598], [4.379, 4.887, 22.084], [4.537, 5.859, 18.036], [9.568, 3.511, 19.441], [4.378, 10.134, 22.097], [6.133, 5.999, 21.803], [6.107, 8.435, 19.48], [9.627, 3.47, 21.602], [0.878, 4.885, 22.084], [2.579, 8.332, 19.554], [3.306, 4.256, 17.637], [2.628, 0.747, 21.801], [9.678, 8.354, 19.429], [4.377, 8.761, 23.569], [0.9, 0.406, 18.031], [7.874, 3.512, 23.556], [4.261, 0.726, 18.482], [6.207, 4.454, 17.916], [9.629, 2.219, 23.186], [2.628, 8.721, 21.614], [4.375, 3.515, 23.554], [0.879, 10.133, 22.097], [6.061, 1.624, 18.075], [7.894, 4.711, 19.969], [2.352, 1.725, 18.576], [3.956, 8.998, 16.515], [3.125, 7.298, 17.392], [7.88, 4.885, 22.087], [0.878, 6.319, 23.614], [9.598, 9.833, 18.025], [4.379, 1.076, 23.614], [6.126, 3.475, 21.6], [6.126, 8.722, 21.614], [0.919, 4.258, 19.865], [7.938, 2.205, 19.683], [0.879, 1.075, 23.615], [0.881, 3.514, 23.554], [9.402, 7.113, 17.786], [2.629, 7.466, 23.193], [4.346, 7.299, 19.644], [7.884, 6.319, 23.617], [9.628, 0.742, 21.806], [6.13, 0.748, 21.803], [7.628, 9.915, 19.762], [9.176, 4.384, 17.689], [4.405, 2.219, 19.853], [4.023, 0.611, 16.357], [9.63, 5.997, 21.799], [9.627, 8.719, 21.612], [4.378, 6.32, 23.613], [6.158, 3.203, 19.497], [7.877, 10.133, 22.099], [6.129, 2.223, 23.184], [0.909, 9.864, 19.955], [2.785, 3.5, 19.423], [7.894, 7.348, 19.816], [8.135, 1.294, 16.301], [2.629, 2.224, 23.183], [4.384, 9.891, 20.004], [2.627, 5.999, 21.798], [5.427, 9.436, 17.752], [2.622, 9.682, 17.974], [8.075, 0.795, 18.226], [7.879, 1.074, 23.619], [9.63, 7.465, 23.193], [0.879, 8.76, 23.569], [6.13, 7.468, 23.195], [6.246, 7.043, 17.916], [7.874, 8.759, 23.57], [0.927, 7.301, 19.563], [0.921, 0.892, 16.127], [3.768, 5.515, 13.703], [8.982, 5.5, 9.594], [6.994, 1.015, 14.519], [0.906, 7.066, 16.95], [9.93, 2.754, 15.974], [9.627, 8.172, 14.48], [4.208, 7.999, 14.827], [4.246, 8.399, 9.93], [4.212, 0.462, 14.339], [0.091, 9.736, 15.305], [5.088, 3.255, 15.909], [10.009, 1.876, 18.344]]}, "structure_after_r2SCAN": {"cell_angstrom": [10.5, 10.5, 29.0], "elements": "O Si O O O O Si O O O Si O O O Si O O Si O Si O Si O O O Si O Si Si O Si Si O O O O Si O O O O O Si O O O O O Si Si Si Si O O O O O O O O Si O O Si Si Si O O Si O Si O O Hf O Hf Hf Hf Hf O Hf O Hf Hf O O Hf O Hf O Hf O Hf O O Hf O O O Hf O Hf O O O O O O O O O O Hf O O O O O O O O O O O Hf Hf Hf O Hf O O Hf O O O O Hf O Hf O Hf O O O O O Ag Ag Ag Sr O O Ag Ag Ag Sr O", "tags": "0101000010011010010001010111010000100011110111101101010110111110100100111122112212211212121122221111122122211221212221111222122111121211122221211111111111111", "positions_angstrom": [[2.121, 7.28, 5.381], [7.346, 8.591, 9.759], [10.264, 1.556, 8.116], [4.468, 0.161, 12.317], [2.691, 8.242, 7.871], [8.355, 8.876, 6.936], [4.831, 10.38, 6.265], [0.05, 10.174, 6.155], [6.797, 1.353, 11.619], [6.27, 8.581, 8.504], [0.687, 0.964, 6.892], [10.499, 8.54, 11.907], [1.503, 2.702, 10.028], [10.127, 7.461, 5.752], [1.417, 7.97, 11.511], [0.096, 8.623, 8.168], [5.405, 4.219, 6.531], [5.377, 5.126, 10.355], [1.073, 3.748, 7.721], [0.381, 2.865, 8.875], [3.674, 9.359, 5.686], [9.34, 2.97, 11.277], [3.021, 3.514, 5.858], [8.488, 7.564, 9.529], [0.8, 4.905, 5.397], [4.796, 6.781, 14.498], [5.274, 6.049, 15.819], [6.48, 2.908, 12.019], [0.868, 6.426, 5.965], [5.555, 3.567, 10.788], [1.425, 3.586, 6.146], [3.498, 0.993, 8.488], [4.831, 1.484, 5.791], [4.603, 10.494, 7.857], [7.853, 10.116, 9.935], [6.742, 6.724, 6.774], [9.913, 8.779, 6.706], [4.023, 2.496, 8.09], [3.332, 0.644, 10.012], [2.563, 4.028, 12.153], [8.358, 9.898, 12.578], [8.005, 3.596, 11.864], [6.857, 8.356, 7.018], [4.04, 5.808, 11.019], [1.914, 6.689, 12.362], [9.633, 3.559, 9.724], [6.659, 5.819, 11.05], [1.055, 6.288, 7.584], [3.076, 5.555, 12.333], [6.835, 7.082, 12.063], [1.317, 7.613, 8.474], [9.25, 8.54, 12.967], [0.813, 2.128, 5.743], [9.334, 1.373, 11.111], [2.126, 0.716, 7.635], [2.447, 9.222, 11.476], [2.063, 1.374, 12.174], [6.137, 9.443, 6.022], [5.946, 3.049, 13.498], [1.451, 7.316, 10.015], [3.1, 0.236, 11.581], [0.136, 3.289, 12.202], [5.95, 6.95, 13.359], [5.452, 5.758, 7.144], [8.054, 0.387, 11.329], [3.242, 7.932, 6.353], [4.287, 6.706, 6.538], [6.375, 8.327, 11.083], [4.372, 2.923, 6.546], [5.309, 5.519, 8.751], [1.616, 2.833, 11.66], [8.365, 7.246, 12.494], [4.782, 5.144, 19.833], [8.236, 6.363, 18.193], [2.973, 3.918, 21.506], [4.723, 5.332, 21.992], [4.873, 6.264, 17.993], [9.908, 3.942, 19.345], [4.723, 10.579, 22.005], [6.478, 6.444, 21.711], [6.44, 8.852, 19.39], [9.972, 3.914, 21.51], [1.223, 5.329, 21.992], [2.93, 8.761, 19.473], [3.631, 4.668, 17.576], [2.973, 1.192, 21.709], [10.026, 8.783, 19.352], [4.722, 9.205, 23.477], [1.227, 0.821, 17.928], [8.219, 3.956, 23.464], [4.592, 1.141, 18.39], [6.546, 4.861, 17.836], [9.974, 2.663, 23.094], [2.972, 9.166, 21.522], [4.72, 3.96, 23.462], [1.224, 10.578, 22.005], [6.395, 2.033, 18.0], [8.245, 5.148, 19.871], [2.691, 2.145, 18.442], [4.252, 9.401, 16.417], [3.464, 7.726, 17.379], [8.225, 5.33, 21.995], [1.223, 6.764, 23.522], [9.919, 10.258, 17.941], [4.724, 1.521, 23.522], [6.47, 3.92, 21.508], [6.471, 9.167, 21.522], [1.258, 4.677, 19.766], [8.284, 2.637, 19.6], [1.224, 1.52, 23.524], [1.226, 3.958, 23.462], [9.764, 7.544, 17.711], [2.974, 7.911, 23.101], [4.7, 7.72, 19.596], [8.229, 6.764, 23.525], [9.973, 1.187, 21.714], [6.475, 1.192, 21.711], [7.944, 10.356, 19.67], [9.502, 4.8, 17.584], [4.737, 2.628, 19.761], [4.378, 1.025, 16.231], [9.974, 6.442, 21.707], [9.971, 9.163, 21.52], [4.723, 6.765, 23.521], [6.494, 3.621, 19.426], [8.222, 10.577, 22.007], [6.474, 2.668, 23.092], [1.256, 10.3, 19.839], [3.114, 3.901, 19.344], [8.232, 7.784, 19.716], [8.438, 1.738, 16.216], [2.974, 2.668, 23.091], [4.712, 10.316, 19.903], [2.972, 6.444, 21.706], [5.736, 9.827, 17.639], [2.954, 10.107, 17.847], [8.414, 1.224, 18.161], [8.224, 1.518, 23.527], [9.975, 7.91, 23.101], [1.224, 9.205, 23.477], [6.475, 7.913, 23.103], [6.575, 7.445, 17.817], [8.219, 9.204, 23.478], [1.276, 7.739, 19.515], [1.153, 1.189, 15.996], [3.786, 5.688, 13.756], [9.008, 5.615, 9.595], [7.262, 1.045, 14.591], [1.271, 7.458, 16.91], [10.254, 3.158, 15.881], [9.667, 8.453, 14.468], [4.223, 8.264, 14.749], [4.26, 8.403, 9.996], [4.492, 0.803, 14.226], [0.219, 10.018, 15.244], [5.452, 3.582, 15.923], [10.353, 2.306, 18.24]]}, "run_times": ["melt and quench of 2 cells with the learned potential PET-MAD, 64 runs (157 atoms): 2,708 to 5,599 s each on 4 vCPUs (AMD EPYC, Intel Xeon).", "r²SCAN relaxation, 125 runs (157 atoms): 108 to 845 s each on 16 vCPUs (AMD EPYC, Intel Xeon).", "HSE06 single point, 4 runs (157 atoms): 424 to 968 s each on 16 vCPUs (AMD EPYC, Intel Xeon)."]}